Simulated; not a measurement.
{"series": "Fe adatoms at steps of Hf", "what_changes": "the step", "about": "These values are gathered from the members' own records, and the series may have further members that aren't given here. A pair of members is compared in the methods that have both. The methods disagree on it if two put it in opposite orders, each by more than any stated margin, and it's otherwise too close to tell if one is within that margin. Signs are counted likewise. A percentage is null where the mean size is within the margin. Agreement between methods doesn't show that they're right.", "quantities": [{"quantity": "barrier for hopping along the step's foot, in eV", "methods_and_checks": ["Plane-wave PAW in the DFT code. Sites and paths were searched on a learned potential that was corrected to each member's first method, and were converged in every semilocal one, while any hybrid's values are single points. The steps lie only four to six rows apart, and wider terraces weren't tried. That, the slab's thinness and its k-mesh can each move a small value by a large part of itself. A barrier for hopping is the highest saddle on the lowest route that was found from the adatom's lowest site to a copy of it, less that site's energy. Against 5 measured barriers along steps, r²SCAN+rVV10's median error is 35% (0.27 eV), and against 10 measured Ehrlich–Schwoebel barriers it is 0.15 eV (120% of their mean size), with 0.68 eV the worst. PBEsol's are 39% and 136%, and RPBE's 30% and 98%. Always guessing the median measured value would err by 18% and 0.05 eV (44%), so both miss our marks. It was noticed afterwards that one measured descent probably counts from a trap at the step's brink. Counted so, r²SCAN+rVV10's median error falls to 0.10 eV (85%), which still misses. Real steps have kinks, at which descent can be easier."], "members": [{"member": "a B step (with a triangular microfacet) of Hf(0001)", "note": "Its own record lists a doubt, and the adatom is only metastable on the surface.", "r²SCAN+rVV10": 0.22, "RPBE": 0.101}, {"member": "an A step (with a square microfacet) of Hf(0001)", "note": "Its own record lists a doubt.", "r²SCAN+rVV10": 0.559, "RPBE": 0.727}], "agreement": {"margin": 0.02, "all methods": {"on_each_member's_sign": {"agree": 2, "disagree": 0}, "on_each_pair's_order": {"agree": 1, "disagree": 0}}}}, {"quantity": "Ehrlich–Schwoebel barrier, by a hop, in eV"}, {"quantity": "Ehrlich–Schwoebel barrier, by exchange, in eV"}, {"quantity": "energy at the step's foot, from the terrace, in eV", "methods_and_checks": ["Plane-wave PAW in the DFT code. Sites and paths were searched on a learned potential that was corrected to each member's first method, and were converged in every semilocal one, while any hybrid's values are single points. The steps lie only four to six rows apart, and wider terraces weren't tried. That, the slab's thinness and its k-mesh can each move a small value by a large part of itself. It is negative where the step's foot binds the adatom more strongly than the terrace does. It wasn't checked against measurements."], "members": [{"member": "a B step (with a triangular microfacet) of Hf(0001)", "note": "Its own record lists a doubt, and the adatom is only metastable on the surface.", "r²SCAN+rVV10": -0.716, "RPBE": -0.694}, {"member": "an A step (with a square microfacet) of Hf(0001)", "note": "Its own record lists a doubt.", "r²SCAN+rVV10": -0.83, "RPBE": -0.848}], "agreement": {"margin": 0.02, "all methods": {"on_each_member's_sign": {"agree": 2, "disagree": 0}, "on_each_pair's_order": {"agree": 1, "disagree": 0}}}}, {"quantity": "adsorption energy at the step's foot, in eV", "methods_and_checks": ["Plane-wave PAW in the DFT code. Sites and paths were searched on a learned potential that was corrected to each member's first method, and were converged in every semilocal one, while any hybrid's values are single points. The steps lie only four to six rows apart, and wider terraces weren't tried. That, the slab's thinness and its k-mesh can each move a small value by a large part of itself. An adsorption energy is from the clean slab and the free atom, and is negative where the atom binds. Against 26 measured adsorption energies of metal atoms, nearly all on metals, r²SCAN+rVV10's median error is 26% (0.53 eV; always guessing the measured median gives 15%), and it binds too strongly in 21. That misses our mark of 10%."], "members": [{"member": "a B step (with a triangular microfacet) of Hf(0001)", "note": "Its own record lists a doubt, and the adatom is only metastable on the surface.", "r²SCAN+rVV10": -4.609, "RPBE": -4.228}, {"member": "an A step (with a square microfacet) of Hf(0001)", "note": "Its own record lists a doubt.", "r²SCAN+rVV10": -4.682, "RPBE": -4.372}], "agreement": {"margin": 0.02, "all methods": {"on_each_member's_sign": {"agree": 2, "disagree": 0}, "on_each_pair's_order": {"agree": 1, "disagree": 0}}}}]}